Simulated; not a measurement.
{"formula": "PdAlF6", "space_group": "P-1", "property": "refractive index and optical absorption", "method": {"name": "r²SCAN by independent particles, moved to HSE06's gap, without excitons, local fields, phonons or spin–orbit coupling", "program": "dft", "known_error": "We have no test on magnets, and in our tests on 54 other crystals with direct gaps over 1.2 eV, it missed the refractive index measured below the gap by 3% on average."}, "notes": ["The onsets share the error of HSE06's gap. In our one test on a magnet of a 4d or 5d metal HSE06's gap was about 2 eV wider than the measured one, and in 44 magnetic insulators of 3d metals it missed by 0.7 eV on average.", "The remaining notes are on the crystal's structure and ground state.", "r²SCAN can choose the wrong magnetic order, or give one to a crystal that really has none."], "caution": "Some of these results are doubtful; see the notes after them.", "structure": {"cell": {"a": 4.837, "b": 4.889, "c": 5.19, "alpha": 62.76, "beta": 89.71, "gamma": 61.13}, "sites": [["Pd", "1a", 0, 0, 0], ["Al", "1f", 0.5, 0, 0.5], ["F", "2i", 0.1251, 0.1398, 0.2571], ["F", "2i", 0.2571, 0.1453, 0.7368], ["F", "2i", 0.4195, 0.4438, 0.2759]], "relaxed_in": "r²SCAN", "starting_structure": "a calculated one from the Alexandria database"}, "values": {"refractive_index_at_long_wavelengths": 1.67, "electronic_permittivity": 2.8, "refractive_index_at_589_nm": 1.72, "refractive_index_at_589_nm_by_polarisation": {"at 58° from b": 1.63, "at 35° from b": 1.74, "at 45° from c": 1.77}, "birefringence_at_long_wavelengths": 0.131, "birefringence_at_589_nm": 0.145, "abbe_number": 19, "onset_of_direct_absorption_at_1_per_μm_eV": 2.95, "onset_above_band_gap_eV": 0.03, "onset_of_direct_absorption_at_10_per_μm_eV": 4.01, "direct_absorption_at_589_nm_per_μm": 0, "efficiency_of_an_ideal_solar_cell_0.5_μm_thick_by_direct_absorption_percent": 2.4}, "ground_state": {"method": "r²SCAN", "program": "dft", "energy_above_hull_meV_per_atom": 74, "magnetic_order": "antiferromagnetic", "kind_of_order_is_decided_in_this_method": false}, "notes_on_the_results": {"notes": ["Every transition is moved up by 1.79 eV, which makes the least direct gap 2.95 eV, as in HSE06. The band gap in HSE06 is 2.92 eV, and without phonons nothing is absorbed between the two.", "The transition across r²SCAN's least direct gap is forbidden or nearly so: its Kane energy 2|p|²/m is under 0.01 eV. No transition at that point up to 3.0 eV higher has a mean Kane energy of 1 eV.", "Some polarisation reaches 1 per μm at 2.95 eV, but from 3.10 to 3.51 eV none does, and only at 3.97 eV do they all. The first polarisation lies at 58° from c and the last at 58° from a, 39° apart. In between, the strongest absorption falls back to 0.00 per μm, at 3.23 eV.", "Up to 10 eV, the mean ε₂, smoothed by 0.1 eV, has peaks of 0.67 at 4.0 eV, 3.4 at 6.0 eV and 2.2 at 7.8 eV.", "Sunlight (AM1.5G) offers 2.3 mA/cm² above the band gap of 2.92 eV, of which a film 500 nm thick on a mirror, with no reflection at its front, absorbs 1.0. With only the radiative loss of a perfect absorber with that gap, a film's efficiency would be 2.4%. That is as uncertain as the absorption near the edge.", "The shift exceeds the gap that it corrects, so the strength of the absorption near the edge is uncertain. Where that absorption is strong, the index is uncertain too, even at long wavelengths. In a magnet one shift for all transitions is crude, and those within an ion's own shell, which colour many such crystals, are missing.", "A weaker band lies below the main absorption, and the onset at 1 per μm may be either's.", "The remaining notes are on the crystal's structure and ground state.", "The magnetic order is undecided, since the lowest states are too close to rank with confidence.", "The gap depends on the order: in r²SCAN and on the same k-points, another state, with a net moment of 1.0 μB per formula unit, has a gap that is 0.14 eV narrower.", "Without a U, the gap in r²SCAN of a compound with moments on an open d shell can be several times too narrow."]}, "run_times": {"this_property": ["HSE06 single point with band energies (16 atoms, 48 k-points, bands at 5 k-points, spin-polarised): 24 s on 16 vCPUs (AMD EPYC).", "r²SCAN single point with independent-particle optics (16 atoms, 224 k-points, 116 bands, k·p interpolation between the k-points, spin-polarised): 67 s on 16 vCPUs (AMD EPYC).", "r²SCAN single point with independent-particle optics (16 atoms, 224 k-points, 1 k-point for the optics, 31 empty bands, spin-polarised): 31 s on 16 vCPUs (AMD EPYC).", "Together these used 33 vCPU-minutes."]}}